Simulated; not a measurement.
{"formula": "ZnScAlS4", "space_group": "Imma", "property": "spin–orbit splittings at the band edges", "method": {"name": "r²SCAN with spin–orbit coupling", "program": "dft", "known_error": "In our tests on 11 semiconductors with no atom heavier than tellurium, r²SCAN's split-off energies were typically 5% under the measured ones (in Carrier and Wei, arXiv:cond-mat/0403409), while its gaps are usually too narrow, and its spin splittings have had only one test against measurement (Sakano et al., arXiv:1205.3005)."}, "notes": ["The bands, and so the gap, were made self-consistent with spin–orbit coupling, with no atom moved.", "The crystal has an inversion, which with time reversal keeps every level twofold, so no band's spins are split.", "The remaining notes are on the crystal's structure and ground state.", "The gap in r²SCAN is typically 20 to 30% too narrow, by our tests."], "structure": {"cell": {"a": 7.251, "b": 7.246, "c": 10.311}, "sites": [["Zn", "4e", 0, 0.25, 0.6263], ["Sc", "4c", 0.25, 0.25, 0.25], ["Al", "4a", 0, 0, 0], ["S", "8h", 0, 0.0051, 0.2365], ["S", "8i", 0.2276, 0.25, 0.0012]], "relaxed_in": "r²SCAN", "starting_structure": "a calculated one from the Alexandria database"}, "values": {"r²SCAN_gap_without_the_coupling_eV": 1.44, "r²SCAN_gap_with_the_coupling_eV": 1.43, "valence_top_at": "Γ", "conduction_bottom_at": "Γ", "valence_spin_splitting_meV": 0, "valence_spin_splitting_coefficient_α_eV_Å": 0, "conduction_spin_splitting_meV": 0, "conduction_spin_splitting_coefficient_α_eV_Å": 0}, "ground_state": {"method": "r²SCAN", "program": "dft", "energy_above_hull_meV_per_atom": 38, "magnetic_order": "none"}, "notes_on_the_results": {"notes": ["Without the coupling, the valence edge at Γ has three levels within 227 meV. With it, the second pair of levels there lies 134 meV lower than the first, and the third 249 meV lower. The closest fit to one threefold level has a split-off energy of 88 meV. That doesn't count as a value, since unrelated levels can fit an energy so far under their spread by chance.", "Without the coupling, the conduction edge isn't a threefold level that lies clear of the other bands, so it gets no split-off energy."]}, "run_times": {"this_property": ["r²SCAN+SOC single point with band energies (14 atoms, 48 k-points, with a search for the band edges over many further k-points): 14 s on 16 vCPUs (AMD EPYC)."]}}